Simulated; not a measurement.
{"subject": "Diffusion of one Ir adatom on bare wurtzite ZnO(10-10)", "series": ["Adatoms on bare wurtzite ZnO(10-10), in which the adatom changes", "Ir adatoms on bare faces of compounds and semiconductors, in which the substrate changes"], "substrate": "The cell has Zn₆₄O₆₄ and one adatom, in 12.90 × 10.39 Å at 90°, and is 24.8 Å high. The slab was cut from the bulk crystal, with 4 bilayers, of which the lowest 2 are held. Its back is bare. Its lattice constants are r²SCAN+rVV10's. The clean slab was relaxed in each semilocal method, also from one random shake, which found nothing lower by over 0.02 eV.", "method": {"r²SCAN+rVV10": "Plane-wave PAW in the DFT code, with a cutoff of 570 eV (the middle of a smooth one), 2 × 2 k-points shifted off Γ, Gaussian smearing of 0.01 eV extrapolated to zero, and a dipole correction. Spin is collinear, with a free moment. Each site and saddle is converged to 0.03 eV/Å on DFT's own forces, and each saddle's DFT curvature along its path is negative or nearly zero, unless a doubt says otherwise. Forces had an SCF tolerance of 1e-6 eV an atom, which is looser than the default. Each energy had the default, and the program's search for lower electronic states.", "rev-vdW-DF2": "Converged in the same way in the same cell, with a cutoff of 510 eV. r²SCAN+rVV10's points didn't give its barriers, so it had a search of its own, from those paths.", "PBEsol": "Converged in the same way in the same cell, with a cutoff of 510 eV. r²SCAN+rVV10's points didn't give its barriers, so it had a search of its own, from those paths.", "HSE06+D3(BJ)": "Single points on r²SCAN+rVV10's structures, at 510 eV, with the search for lower electronic states. D3 has its published weights, under which its coefficients can jump along a path, so the barriers are HSE06's without it. Only each route's highest saddle was repeated.", "search": "The learned potential PET-MAD-S v1.6.0 and then PET-OMat-S v1.0.0, corrected to this case's 62 r²SCAN+rVV10 points, proposed the structures. From 18 unlike places it found 10 sites and traced 22 paths between sites. Exchange with the surface's atoms isn't covered. Every energy here is DFT's, but which sites a saddle joins, and the stability of each point in other directions, rest on that corrected potential. Routes that stop at a minimum beneath the surface weren't sought.", "left_out": "The energies have no zero-point or thermal part, and no spin–orbit coupling. The cell is neutral, and the surface has no defects but those named."}, "known_errors": ["Against 87 measured barriers on flat faces, mostly of metals, r²SCAN+rVV10's median error is 26% (0.08 eV), more often too high than too low, which misses our mark of 20%. Between cases that share an adatom or a substrate and differ by over 0.1 eV, it has the right order in 169 of 186 pairs, with a mean error of 47% of the mean difference. The measurements have errors too, and those of different laboratories sometimes differ severalfold. Only 9 of them aren't on metals (Ge(001), Si(001), TiO2(110), graphene), and there the median error is 31% (0.09 eV), or 26% in PBEsol.", "Against 26 measured adsorption energies of metal atoms, nearly all on metals, r²SCAN+rVV10's median error is 26% (0.53 eV; always guessing the measured median gives 15%), and it binds too strongly in 21. That misses our mark of 10%.", "A harder search from other starts, begun on another potential, was made for 19 random cases of this sort (4 slower ones, on the less symmetric faces above all, had not ended, and may do worse). It changed 1 of 18 barriers by over 0.03 eV (+0.12 eV), and 3 more had a value in only one of the searches. Rearranged structures are only met by chance, and it met one over 0.1 eV below the usual search's lowest in 4 of those cases. In one its lowest site was 0.1 eV (3%) lower.", "Thicker or wider slabs of this sort weren't tried with an adatom."], "meanings": "An adsorption energy is from the clean slab and the free atom, and is negative where the atom binds. A barrier for hopping is the highest saddle on the lowest route that was found from the adatom's lowest site to a copy of it, less that site's energy. A structure counts as rearranged, and not as a site, if an atom of the slab has left its place, or if the adatom lies over 2 Å below where it would touch the slab from above (by covalent radii).", "doubts": ["Some of these results are doubtful; see the notes after them."], "energies_eV": {"barrier for hopping, in the easiest direction": {"r²SCAN+rVV10": 0.393, "rev-vdW-DF2": 0.558, "PBEsol": 0.756, "HSE06": 0.427}, "barrier for hopping, in any other direction": {"r²SCAN+rVV10": 1.278, "rev-vdW-DF2": 1.793, "PBEsol": 2.11, "HSE06": 1.283}, "adsorption energy": {"r²SCAN+rVV10": -2.972, "rev-vdW-DF2": -3.356, "PBEsol": -3.808, "HSE06+D3(BJ)": -2.626}, "adsorption energy in the rearranged structure": {"r²SCAN+rVV10": -3.394}}, "agreement_between_methods": ["The barrier for hopping spans 0.363 eV among these 4 methods, or 68% of their mean size.", "The adsorption energy spans 1.182 eV among these 4 methods, or 37% of their mean size.", "They agree on the sign of each energy that more than one of them gives."], "routes_in_r²SCAN+rVV10": {"barrier for hopping, in the easiest direction": "The route runs along [1-210]. On the corrected potential the route has 6 moves, of 0.6, 1.4, 1.4, 0.6, 0.4 and 0.4 Å, and advances by (-3.2, 0.0) Å.", "barrier for hopping, in any other direction": "The route runs across [1-210]. On the corrected potential the route has 5 moves, of 0.6, 1.3, 0.8, 2.6 and 0.7 Å, and advances by (0.0, 5.2) Å."}, "sites_and_saddles_in_r²SCAN+rVV10": {"lowest site": {"nearest_neighbours_A": "1 O at 1.91, 1 O at 2.13, 1 Zn at 2.37, 1 Zn at 2.49, 1 Zn at 2.58", "height_over_the_clean_slab's_outermost_atom_A": 0.93, "most_displaced_atom_of_the_slab": "O, by 1.15 Å, with its neighbours 1 Ir at 1.91, 1 Zn at 1.98, 1 Zn at 2.00 Å", "adatom's_Bader_charge_e": 0.05, "adatom's_Hirshfeld_moment_muB": 0.8, "cell's_moment_muB": 1.0, "highest_filled_and_lowest_empty_level_at_the_sampled_k_points_from_the_vacuum_eV": {"r²SCAN+rVV10": [-4.61, -4.39], "HSE06+D3(BJ)": [-5.13, -3.95]}, "atoms_around_the_adatom_A": "Ir 0.00 0.00 0.00; O -1.90 -0.25 -0.07; O 1.93 0.35 -0.83; Zn 0.45 0.93 -2.13; Zn -1.26 -1.87 -1.06; Zn 1.73 -1.61 -1.03; O 0.30 -2.52 -2.02; Zn -2.84 0.71 -1.53; O 0.37 2.85 -2.01; O 0.36 0.14 -3.85; Zn -1.24 3.55 -1.24; Zn 3.59 0.81 -1.72"}, "saddle of the hop in the easiest direction": {"energy_over_the_lowest_site_eV": 0.393, "nearest_neighbours_A": "1 O at 1.84, 1 Zn at 2.46, 1 Zn at 2.59", "height_over_the_clean_slab's_outermost_atom_A": 1.15, "most_displaced_atom_of_the_slab": "O, by 1.18 Å, with its neighbours 1 Ir at 1.84, 1 Zn at 1.90 Å", "adatom's_Bader_charge_e": 0.04, "adatom's_Hirshfeld_moment_muB": 0.86, "cell's_moment_muB": 1.0, "highest_filled_and_lowest_empty_level_at_the_sampled_k_points_from_the_vacuum_eV": {"r²SCAN+rVV10": [-5.24, -4.29], "HSE06+D3(BJ)": [-5.83, -3.72]}, "adatom's_rough_share_of_the_motion_along_the_path": 0.44, "atoms_around_the_adatom_A": "Ir 0.00 0.00 0.00; O -1.43 -1.08 -0.42; Zn 1.13 0.04 -2.18; Zn -0.50 2.29 -1.10; O 2.60 -0.66 -1.12; Zn -0.63 -2.56 -1.30; Zn -2.40 -0.07 -1.93; O 1.15 1.98 -2.26; O -2.22 1.84 -2.11; Zn 2.57 -2.48 -1.45; O 0.93 -3.30 -2.04; O 0.99 -0.74 -3.94; Zn 2.67 2.83 -1.52"}, "saddle of the hop in another direction": {"energy_over_the_lowest_site_eV": 1.278, "nearest_neighbours_A": "2 Zn at 2.53", "height_over_the_clean_slab's_outermost_atom_A": 1.68, "most_displaced_atom_of_the_slab": "Zn, by 0.16 Å", "adatom's_Bader_charge_e": 0.05, "adatom's_Hirshfeld_moment_muB": 2.59, "cell's_moment_muB": 3.0, "highest_filled_and_lowest_empty_level_at_the_sampled_k_points_from_the_vacuum_eV": {"r²SCAN+rVV10": [-5.86, -4.8], "HSE06+D3(BJ)": [-6.25, -4.4]}, "adatom's_rough_share_of_the_motion_along_the_path": 0.92, "atoms_around_the_adatom_A": "Ir 0.00 0.00 0.00; Zn 1.65 0.36 -1.89; Zn -1.65 0.36 -1.88; O 0.00 -0.38 -2.71; O 1.60 2.23 -1.68; O -1.61 2.23 -1.68; Zn 0.00 -2.33 -2.50; O 1.61 -2.95 -1.67; O -1.61 -2.95 -1.67; Zn 0.00 2.82 -2.52"}, "other site 1": {"energy_over_the_lowest_site_eV": 0.063, "nearest_neighbours_A": "2 O at 1.91, 1 Zn at 2.38, 1 Zn at 2.61, 1 Zn at 2.62", "height_over_the_clean_slab's_outermost_atom_A": 0.89, "most_displaced_atom_of_the_slab": "O, by 0.72 Å", "adatom's_Bader_charge_e": 0.37, "adatom's_Hirshfeld_moment_muB": 1.34, "cell's_moment_muB": 2.74, "atoms_around_the_adatom_A": "Ir 0.00 0.00 0.00; O 1.89 -0.03 -0.25; O -1.89 -0.03 -0.25; Zn 0.00 0.95 -2.18; Zn 1.55 -1.81 -1.07; Zn -1.56 -1.81 -1.08; O -0.01 -2.54 -1.93; O -0.01 2.82 -1.92; Zn 3.24 0.68 -1.59; Zn -3.25 0.68 -1.59; O -0.01 0.05 -3.80; Zn 1.63 3.56 -1.19; Zn -1.64 3.56 -1.19"}, "other site 2": {"energy_over_the_lowest_site_eV": 0.473, "nearest_neighbours_A": "2 O at 2.37, 1 O at 2.56, 2 Zn at 2.59, 1 Zn at 2.63", "height_over_the_clean_slab's_outermost_atom_A": 1.22, "most_displaced_atom_of_the_slab": "Zn, by 0.43 Å", "adatom's_Bader_charge_e": 0.13, "adatom's_Hirshfeld_moment_muB": 2.38, "cell's_moment_muB": 3.0, "highest_filled_and_lowest_empty_level_at_the_sampled_k_points_from_the_vacuum_eV": {"r²SCAN+rVV10": [-5.53, -4.33]}, "atoms_around_the_adatom_A": "Ir 0.00 0.00 0.00; O -1.47 -1.41 -1.21; O 1.47 -1.41 -1.21; O 0.00 1.03 -2.35; Zn -1.50 1.75 -1.18; Zn 1.50 1.75 -1.18; Zn 0.00 -0.91 -2.46; Zn -3.20 -0.83 -1.99; Zn 3.20 -0.83 -1.99; Zn -1.58 -3.26 -1.54; Zn 1.59 -3.26 -1.54; O -3.17 1.11 -2.10; O 3.17 1.11 -2.10; O -1.59 3.62 -1.23; O 1.60 3.62 -1.23"}, "rearranged structure": {"energy_over_the_lowest_site_eV": -0.422, "nearest_neighbours_A": "1 O at 1.88, 1 O at 2.21, 1 Zn at 2.37, 1 Zn at 2.40", "height_over_the_clean_slab's_outermost_atom_A": 0.92, "most_displaced_atom_of_the_slab": "O, by 1.69 Å, with its neighbours 1 Ir at 1.88, 1 Zn at 2.02, 1 Zn at 2.05 Å", "adatom's_Bader_charge_e": 0.17, "adatom's_Hirshfeld_moment_muB": 0.77, "cell's_moment_muB": 1.0, "highest_filled_and_lowest_empty_level_at_the_sampled_k_points_from_the_vacuum_eV": {"r²SCAN+rVV10": [-4.86, -4.3]}, "atoms_around_the_adatom_A": "Ir 0.00 0.00 0.00; O -1.52 1.11 0.04; O 2.02 -0.35 -0.82; Zn 0.72 0.51 -2.20; Zn -0.96 -1.93 -1.04; Zn -2.69 0.48 -1.52; Zn -1.10 2.84 -0.89; O 0.60 2.41 -1.97; Zn 2.11 -2.19 -1.24; O 0.51 -2.92 -1.94; O 0.60 -0.31 -3.88; Zn 3.71 0.37 -1.63; Zn 2.15 3.26 -1.27; O -2.75 2.39 -1.96; O -2.51 -2.83 -1.78"}}, "in_the_other_searches": {"rev-vdW-DF2": {"lowest site": {"nearest_neighbours_A": "2 O at 1.94, 1 Zn at 2.37, 2 Zn at 2.60", "size_of_the_adatom's_moment_muB": 1.1}, "saddle of the easiest hop": {"nearest_neighbours_A": "1 O at 1.84, 1 Zn at 2.50, 1 Zn at 2.62", "size_of_the_adatom's_moment_muB": 0.83}}, "PBEsol": {"lowest site": {"nearest_neighbours_A": "2 O at 1.92, 1 Zn at 2.36, 2 Zn at 2.57", "size_of_the_adatom's_moment_muB": 1.11}, "saddle of the easiest hop": {"nearest_neighbours_A": "1 O at 1.83, 1 Zn at 2.48, 1 Zn at 2.62", "size_of_the_adatom's_moment_muB": 0.84}}}, "clean_surface": {"band_edges_on_a_Γ_centred_2x2_mesh_from_the_vacuum_eV": {"r²SCAN+rVV10": [-5.91, -4.65], "HSE06+D3(BJ)": [-6.7, -4.17]}, "the_same_at_the_k_points_of_the_adatom's_runs,_which_can_miss_the_edges": {"r²SCAN+rVV10": [-6.07, -4.2], "HSE06+D3(BJ)": [-6.86, -3.74]}}, "free_atom": {"moment_muB": {"r²SCAN+rVV10": 3.0, "rev-vdW-DF2": 3.0, "PBEsol": 3.0, "HSE06+D3(BJ)": 3.0}}, "notes_on_the_results": {"doubts": ["The search met a structure in which the atom has gone beneath the surface, or displaced or reacted with its atoms, and which is 0.42 eV lower in r²SCAN+rVV10, 0.33 eV lower in rev-vdW-DF2 and 0.19 eV lower in PBEsol. So any barriers are those of a metastable adatom, and the barrier to that structure, which wasn't calculated, may be lower.", "In r²SCAN+rVV10, rev-vdW-DF2 and PBEsol a path between sites that is lower than the hop leads down into a rearranged structure, on the corrected potential. It wasn't counted as a hop, so the atom may well sink or react before it hops, and no rates are given.", "In r²SCAN+rVV10 the other site 1 has partly filled or nearly touching levels, so the energy and moment there may depend on the cell and the k-mesh, and no polaron was sought.", "In r²SCAN+rVV10, rev-vdW-DF2, PBEsol and HSE06+D3(BJ) the spin differs between a site and its saddle. The barrier assumes that it changes freely, and a crossing of the two states elsewhere on the path could lie higher."]}, "run_times": ["r²SCAN+rVV10 relaxation of a clean slab (128 atoms): 177 s on 16 vCPUs (AMD EPYC).", "search for sites and paths on the learned potential PET-MAD-S v1.6.0 (129 atoms): 324 s on 16 vCPUs (Intel Xeon).", "r²SCAN+rVV10 single points that steer the search in the DFT code, 16 runs (129 atoms): 217 to 1,505 s each on 16 vCPUs (AMD EPYC, AMD EPYC 9755, Intel Xeon, Intel Xeon 6975P-C).", "search for sites and paths on the learned potential PET-OMat-S v1.0.0, corrected to the DFT points so far, 14 runs (129 atoms): 319 to 1,519 s each on 16 vCPUs (AMD EPYC, Intel Xeon).", "r²SCAN+rVV10 points that settle a minimum, and its search for lower states, in the DFT code, 4 runs (129 atoms): 697 to 1,511 s each on 16 vCPUs (AMD EPYC, Intel Xeon).", "r²SCAN+rVV10 points that settle a saddle, and its search for lower states, in the DFT code, 2 runs (129 atoms): 1,042 to 1,813 s each on 16 vCPUs (AMD EPYC, Intel Xeon).", "r²SCAN+rVV10 single point of a clean slab, with the search for lower states, in the DFT code (128 atoms): 124 s on 16 vCPUs (AMD EPYC).", "r²SCAN+rVV10 states of a free atom in the DFT code (1 atoms): 242 s on 8 vCPUs (AMD EPYC).", "r²SCAN+rVV10 single point of a clean slab, for its band edges, in the DFT code (128 atoms): 7 s on one H200.", "r²SCAN+rVV10 single points for the adatom's vibrations in the DFT code, 2 runs (129 atoms): 910 to 1,386 s each on 16 vCPUs (Intel Xeon).", "rev-vdW-DF2 relaxation of a clean slab, 2 runs (128 atoms): 33 to 136 s each on 16 vCPUs (AMD EPYC).", "rev-vdW-DF2 single point of a clean slab, with the search for lower states, in the DFT code (128 atoms): 88 s on 16 vCPUs (AMD EPYC).", "rev-vdW-DF2 states of a free atom in the DFT code (1 atoms): 81 s on 8 vCPUs (AMD EPYC).", "rev-vdW-DF2 points that settle a saddle, and its search for lower states, in the DFT code, 7 runs (129 atoms): 509 to 8,249 s each on 16 vCPUs (AMD EPYC, Intel Xeon, Intel Xeon 6975P-C, Intel Xeon Platinum 8259CL).", "rev-vdW-DF2 points that settle a minimum, and its search for lower states, in the DFT code, 6 runs (129 atoms): 396 to 1,279 s each on 16 vCPUs (AMD EPYC, Intel Xeon, Intel Xeon 6975P-C).", "rev-vdW-DF2 single points that steer the search in the DFT code, 11 runs (129 atoms): 174 to 693 s each on 16 vCPUs (AMD EPYC, Intel Xeon, Intel Xeon 6975P-C, Intel Xeon Platinum 8375C).", "PBEsol relaxation of a clean slab, 2 runs (128 atoms): 18 to 107 s each on 16 vCPUs (AMD EPYC).", "PBEsol single point of a clean slab, with the search for lower states, in the DFT code (128 atoms): 101 s on 16 vCPUs (AMD EPYC).", "PBEsol states of a free atom in the DFT code (1 atoms): 33 s on 8 vCPUs (AMD EPYC).", "PBEsol points that settle a saddle, and its search for lower states, in the DFT code, 3 runs (129 atoms): 501 to 3,525 s each on 16 vCPUs (Intel Xeon, Intel Xeon 6975P-C).", "PBEsol points that settle a minimum, and its search for lower states, in the DFT code, 4 runs (129 atoms): 411 to 1,738 s each on 16 vCPUs (AMD EPYC, Intel Xeon, Intel Xeon 6975P-C).", "PBEsol single points that steer the search in the DFT code, 7 runs (129 atoms): 203 to 756 s each on 16 vCPUs (AMD EPYC, Intel Xeon, Intel Xeon 6975P-C).", "HSE06+D3(BJ) single point of a clean slab, with the search for lower states, in the DFT code (128 atoms): 51 s on one H200.", "HSE06+D3(BJ) states of a free atom in the DFT code (1 atoms): 86 s on 8 vCPUs (AMD EPYC).", "HSE06+D3(BJ) single point of a clean slab, for its band edges, in the DFT code (128 atoms): 11 s on one H200.", "HSE06+D3(BJ) single points, with the search for lower states, in the DFT code (129 atoms): 6,717 s on 32 vCPUs (AMD EPYC)."]}